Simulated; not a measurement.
{"formula": "CaV2Ir2", "space_group": "I4/mmm", "property": "Bader charges", "method": {"name": "r²SCAN, with Bader's analysis of the density", "program": "our DFT code", "known_error": "In our tests on over 100 crystals, our DFT code's and VASP's mean charges of an element differed by 0.01 e in the median, and by about 0.3 e at most, in perchlorates, where our DFT code's match a calculation with all the electrons."}, "notes": ["A Bader charge is not an oxidation state: in a salt it's usually smaller, and in an alloy it also counts how the atoms share the space.", "Our own script averages the atoms' charges, and gives any maximum of the density on a bond between two like atoms of a non-metal or metalloid to those atoms.", "Electrons between the atoms, as in an electride, count as an atom's unless the density has a maximum there.", "The values leave out spin–orbit coupling."], "caution": "The crystal's structure or ground state is in some doubt; see the notes after the results.", "structure": {"cell": {"a": 4.239, "c": 10.127}, "sites": [["Ca", "2a", 0, 0, 0], ["V", "4d", 0, 0.5, 0.25], ["Ir", "4e", 0, 0, 0.3724]], "relaxed_in": "r²SCAN", "starting_structure": "a calculated one from the Alexandria database"}, "values": {"mean_charges_e": {"Ca": 1.41, "V": 1.1, "Ir": -1.8}, "mean_basin_volumes_Å3": {"Ca": 13.2, "V": 11.3, "Ir": 27.7}}, "ground_state": {"method": "r²SCAN", "program": "our DFT code", "energy_above_hull_meV_per_atom": 42, "magnetic_order": "antiferromagnetic"}, "notes_on_the_results": {"notes": ["The remaining notes are on the crystal's structure and ground state.", "Only some starts reach its moments, and DFT often gives such a metal moments that the real one lacks, so this one's may not be real."]}, "run_times": {"this_property": ["Our DFT code, r²SCAN single point with Bader charges (5 atoms, 972 k-points, spin-polarised): 70 s on 4 vCPUs (AMD EPYC)."]}}